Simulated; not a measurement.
{"formula": "Ta2Fe3Rh", "space_group": "P6_3/mmc", "property": "orbital make-up of the electronic states", "method": {"name": "r²SCAN, with Löwdin's projections of the states", "program": "our DFT code", "known_error": "In our tests on 61 crystals, our DFT code and VASP agreed within 0.05 eV on a centre and 1 point on a share nine times in ten, but another choice of orbitals often changes a share by 10 to 60% of itself, and typically moves a centre by 0.1 eV, or by 0.3 for an early metal's d and 0.7 for a metal's p."}, "notes": ["Our DFT code projects the states on free atoms' orbitals, made orthogonal by Löwdin's method, and our own script averages over energy, so counts and shares are approximate.", "A shell's centre is the mean energy of the middle 80% of its filled states, over all its element's atoms, and its marks are the means around their 10% and 90% points. Its count includes its share of the bonds, so a formally empty shell has one too.", "Energies are from the Fermi level, and states are counted down to −12 eV, or −17 for Ta 5d. A shell may have gaps between its marks, so its centre is a mean and needn't be a level. Weight in a distant band can pull a mark far out, and the centre too.", "Densities of states are of both spins, and are converged to about 5%, except beside narrow peaks and in dips. Those at the Fermi level are averaged over about 0.1 eV, so beside a steep edge they take in its tail.", "The rest of the states lies in shells that aren't named, such as most elements' outer s, or in no orbital, as between the atoms. Most metals' empty p shells aren't projected on, so their neighbours' counts and shares take in part of that weight.", "These states are calculated without spin–orbit coupling, which would split Ta 5d.", "The remaining notes are on the crystal's structure and ground state.", "r²SCAN puts the magnetic metals Cr, Fe and Co too low in energy beside many of their compounds, so one that has been made can seem unstable, most of all where that element is among its competing phases.", "r²SCAN can give a metal moments that are too large, or that the real one lacks, and can choose the wrong order."], "structure": {"cell": {"a": 4.894, "c": 8.098}, "sites": [["Ta", "4f", "1/3", "2/3", 0.0589], ["Fe", "6h", 0.8265, 0.653, 0.25], ["Rh", "2a", 0, 0, 0]], "relaxed_in": "r²SCAN", "starting_structure": "a guess, made by putting other elements into a structure that a learned potential had relaxed, and scaling its cell"}, "values": {"filled_shells": {"Ta 5d": {"electrons_per_atom": 4.1, "centre_eV": -2.58, "lower_mark_eV": -5.2, "upper_mark_eV": -0.5}, "Fe 3d": {"electrons_per_atom": 6.7, "centre_eV": -2.96, "lower_mark_eV": -5.0, "upper_mark_eV": -1.0}, "Rh 4d": {"electrons_per_atom": 8.2, "centre_eV": -3.73, "lower_mark_eV": -5.5, "upper_mark_eV": -1.3}}, "states_at_the_fermi_level_per_eV_per_atom": 0.89, "mean_states_per_eV_per_atom_in_ranges_from_the_fermi_level": {"−1.5 to 0 eV": 0.84, "−0.3 to 0 eV": 0.79, "0 to 0.3 eV": 1.3, "0 to 1.5 eV": 1.02}, "shares_at_the_fermi_level_percent": {"Ta 5d": 43, "Fe 3d": 35, "Rh 4d": 12, "the rest": 10}, "states_at_the_fermi_level_per_eV_per_atom_of_its_element": {"Ta 5d": 1.15, "Fe 3d": 0.61, "Rh 4d": 0.65}}, "ground_state": {"method": "r²SCAN", "program": "our DFT code", "energy_above_hull_meV_per_atom": 63, "magnetic_order": "antiferromagnetic"}, "notes_on_the_results": {"notes": ["Within 1.5 eV of the Fermi level the density of states, per eV and atom and averaged over about 0.1 eV, is highest (1.44) at the upper end of that range. Within 1.5 eV of the Fermi level it is lowest (0.64) at +1.15 eV."]}, "run_times": {"this_property": ["Our DFT code, r²SCAN single point with density of states (12 atoms, 405 k-points, 2,048-point k-mesh for the density of states, spin-polarised): 1.7 min on 16 vCPUs (Intel Xeon)."]}}